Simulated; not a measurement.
{"formula": "YB3O6", "space_group": "Ibam", "property": "refractive index and optical absorption", "method": {"name": "r²SCAN by independent particles, moved to HSE06's gap, without excitons, local fields, phonons or spin–orbit coupling", "program": "dft", "known_error": "In our tests on 54 crystals with direct gaps over 1.2 eV, it missed the refractive index measured below the gap by 3% on average, while Abbe numbers were about a quarter too high, and absorption near the edge was often only half the measured."}, "notes": ["The onsets share the error of HSE06's gap. In our tests on 19 crystals other than halides to which it gave over 6 eV, HSE06 missed the measured gap, mostly an edge of absorption, by 0.65 eV on average, and was usually too narrow.", "Coordinates of k are in the reciprocal axes of the conventional cell.", "The remaining notes are on the crystal's structure and ground state.", "The gap in r²SCAN is typically 20 to 30% too narrow, by our tests."], "values": {"refractive_index_at_long_wavelengths": 1.7, "electronic_permittivity": 2.91, "refractive_index_at_589_nm": 1.72, "refractive_index_at_589_nm_by_polarisation": {"along a": 1.7, "along b": 1.72, "along c": 1.73}, "birefringence_at_long_wavelengths": 0.025, "birefringence_at_589_nm": 0.025, "abbe_number": 75, "onset_of_direct_absorption_at_1_per_μm_eV": 7.64, "onset_above_band_gap_eV": 0.71, "onset_of_direct_absorption_at_10_per_μm_eV": 7.9, "direct_absorption_at_589_nm_per_μm": 0, "efficiency_of_an_ideal_solar_cell_0.5_μm_thick_by_direct_absorption_percent": 0.0}, "structure": {"cell": {"a": 6.063, "b": 8.327, "c": 7.759}, "sites": [["Y", "4a", 0, 0, 0.25], ["B", "4b", 0.5, 0, 0.25], ["B", "8j", 0.1199, 0.3142, 0], ["O", "8j", 0.0664, 0.1588, 0], ["O", "16k", 0.1529, 0.3997, 0.1519]], "relaxed_in": "r²SCAN", "starting_structure": "a calculated one from the Alexandria database"}, "ground_state": {"method": "r²SCAN", "program": "dft", "energy_above_hull_meV_per_atom": 0, "magnetic_order": "none"}, "notes_on_the_results": {"notes": ["Every transition is moved up by 1.33 eV, which makes the least direct gap 7.20 eV, as in HSE06. The band gap in HSE06 is 6.93 eV, and without phonons nothing is absorbed between the two.", "The transition across r²SCAN's least direct gap, at a point near k = (0, 0.83, 0), is forbidden or nearly so: its Kane energy 2|p|²/m is under 0.01 eV. The first transition at that point whose mean Kane energy is 1 eV or more lies 2.29 eV higher.", "Direct absorption that is under 1 per μm, but can still matter in a thick piece, begins at the least direct gap of 7.20 eV.", "Some polarisation reaches 1 per μm at 7.50 eV, and at 7.94 eV all of them do, a spread of 0.44 eV. By axis, it is first reached at 7.83 eV along a, 7.94 eV along b and 7.50 eV along c.", "Up to 14 eV, the mean ε₂, smoothed, has peaks of 3.8 at 9.8 eV, 3.9 at 10.7 eV, 3.4 at 11.8 eV and 2.7 at 13.4 eV."]}, "run_times": {"this_property": ["HSE06 single point with band energies (20 atoms, 3×3×3 k-mesh, bands at 4 k-points): 20 s on 16 vCPUs (AMD EPYC).", "r²SCAN single point with independent-particle optics, 2 runs (20 atoms, 96 k-points): 17 s (1 k-point for the optics, 46 empty bands) and 5.0 min (62 empty bands) on 4 vCPUs (AMD EPYC).", "Together these used 26 vCPU-minutes."]}}